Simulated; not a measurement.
{"formula": "MnSb2O6Se", "space_group": "C2/c", "property": "Mössbauer parameters", "of": {"nucleus": "121Sb"}, "method": {"name": "r²SCAN", "program": "dft", "known_error": "In our tests its isomer shifts missed 16 measured ones by 0.5 mm/s on average, and its quadrupole couplings missed 83 measured ones of various elements, three of them Sb's, by 10% in the median."}, "notes": ["The parameters are for atoms at rest. Velocities are for the γ ray of 37.13 keV. They are calculated without the U, on the structure and in the magnetic order that r²SCAN+U gave. The coupling is eQVzz, for the ground level's tabulated quadrupole moment Q of −543 mb (Stone, IAEA, INDC(NDS)-0833, 2021).", "The hyperfine field rests on the calculated magnetic order, leaves out its orbital and dipolar parts, and isn't given as a value. At Sb in Pd₂MnSb it was 15% too large (Phys. Rev. C 13, OSTI 7362589).", "The isomer shift is against InSb, from the density at the nucleus by a straight line that is fitted to the measured shifts of 16 sites. In our tests that line put InSb itself at +0.47 mm/s, and not at zero. How well it ranks similar crystals hasn't been tested.", "Spin–orbit coupling is left out, which can move the gradients at and beside Sb. In our tests it moved some heavy elements' by next to nothing, and Bi's in Bi₂Se₃ by over half.", "The gradients are those of the magnetic state, whose order, uneven filling of the orbitals or slight distortion can give a site a gradient or an asymmetry that the structure's symmetry forbids.", "The remaining notes are on the crystal's structure and ground state.", "In our tests on oxides, the gap in r²SCAN with a U missed measured ones by 0.5 eV on average, and was about as often too wide as too narrow.", "r²SCAN+U can choose the wrong magnetic order, or give one to a crystal that really has none."], "values": {"sites": {"Sb": {"isomer_shift_mm_per_s": -5.04, "quadrupole_coupling_mm_per_s": 14.77, "Vzz_1e21_V_per_m2": -33.7, "asymmetry": 0.27, "Vzz_axis": "at 38° to its shortest bond (to O)", "contact_hyperfine_field_T": null}}}, "structure": {"cell": {"a": 9.287, "b": 5.969, "c": 11.219, "beta": 103.62}, "sites": [["Mn", "4c", 0.25, 0.25, 0], ["Sb", "8f", 0.1182, 0.2223, 0.5728], ["O", "8f", 0.0607, 0.1494, 0.0775], ["O", "8f", 0.1423, 0.021, 0.8093], ["O", "8f", 0.194, 0.428, 0.4457], ["Se", "4e", 0, 0.1517, 0.25]], "relaxed_in": "r²SCAN+U (U = 1.7 eV on Mn)", "starting_structure": "a calculated one from the Open Quantum Materials Database"}, "ground_state": {"method": "r²SCAN+U", "program": "dft", "energy_above_hull_meV_per_atom": 284, "magnetic_order": "antiferromagnetic"}, "notes_on_the_results": {"notes": ["At Sb the calculation gives a contact hyperfine field of size 7.6 T.", "By Löwdin's projections, Sb's valence shell holds 1.74 s and 1.89 p electrons, of which the p orbital along the axis of Vzz holds 0.82 electrons, and the two across it 0.53 each on average. These counts move charge from anions to cations, so they compare only between sites with like neighbours, and to about 0.03 electron. In our tests such counts followed large changes of a gradient, but not always those of about 10%. In a few test crystals an s electron was worth about −19 mm/s of shift, and a p electron +1."]}, "run_times": {"this_property": ["r²SCAN single point, 2 runs (40 atoms, spin-polarised): 12 s (18 k-points) and 21 s (72 k-points) on 16 vCPUs (AMD EPYC).", "r²SCAN single point with electric field gradients (40 atoms, 72 k-points, spin-polarised): 87 s on 16 vCPUs (AMD EPYC).", "r²SCAN single point (40 atoms, 72 k-points, spin-polarised): 1.8 min on 16 vCPUs (AMD EPYC).", "Together these used 61 vCPU-minutes."]}}